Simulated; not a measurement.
{"material": "amorphous SiO₂/largely crystalline HfO₂ with an oxide layer of 75% Ba and 25% Rb", "family": "dipole layers between amorphous silica and largely crystalline hafnia", "design": {"dopant": "Ba", "codopant": "Rb", "share": 25}, "added_cations_1e14_per_cm2": {"Ba": 5.44, "Rb": 1.81}, "method": "Learned potentials made this structure. NEP89 quenched the two films, and PET-MAD relaxed them, and then, with every mass set to 25 u, melted the middle of the stack at 5000 K, held it at 3200 K for 4.5 ps, cooled it to 1400 K in 9 ps and then to 100 K, and relaxed it. r²SCAN at 500 eV (PAW, Γ point, dipole correction) then relaxed it for up to 12 steps, towards 0.12 eV/Å. Atoms tagged 0 stayed where the potentials put them, and those tagged 2 moved as one body. The undoped stacks' and crystalline oxides' values were calculated beforehand in the DFT code, with the same PAW files. A threshold shift is the vacuum step of a blank, which is the same stack with a layer of HfO₂, less this stack's.", "check_against_measurements": "This method missed its check: for six elements, differences between mean shifts were 0.32 V off, where 0.25 was allowed and predicting no change gives 0.44. That supports a large change's direction, and not its size. The other quantities are unchecked. No measured shift was compared for Ba. No measured shift was compared for Rb.", "limits": "There is no silicon channel, gate metal or fixed charge, and the layer was put at the interface by hand. The potentials have no explicit long-range electrostatics. PET-MAD's energies favour large dipoles more than r²SCAN's do, so it probably exaggerates differences between layers. The slab's free faces can set its gap. The melt's height is fixed by an assumed volume for each oxide, which the added thickness mostly repeats.", "note": "This is one small glass. Its step scatters from glass to glass by 0.6 to 1.2 V, depending on the layer, so only the mean of many is a prediction. A state's shares are as the DFT code divides it among the atoms, and another division would give other shares.", "zero_of_the_shifts": "The blank only adds HfO₂ to HfO₂, which should shift nothing, yet its vacuum step lies 0.26 ± 0.05 V from that of the stack with no layer, for an unknown cause. So the zero of these shifts is unsure by about that much, and those from the blank were mostly more negative than the measured ones.", "threshold_shift_of_all_cells_V": {"mean": -1.419, "standard_error": 0.091, "cells": 123, "mean_from_the_stack_with_no_layer": -1.155}, "r2SCAN": {"vacuum_step_hafnia_less_silica_eV": 0.906, "slab_gap_eV": 2.962, "highest_filled_state_shares": {"O": 0.95, "Si": 0.0, "Hf": 0.05, "Ba": 0.0, "Rb": 0.0}, "lowest_empty_state_shares": {"O": 0.67, "Si": 0.27, "Hf": 0.0, "Ba": 0.03, "Rb": 0.02}, "threshold_shift_V": -1.857, "largest_force_left_eV_per_angstrom": 0.091, "dopants": {"Ba": {"effective_coordination_number": 5.35, "oxygen_bond_angstrom": 2.694, "share_of_its_oxygens_on_Si": 0.37, "share_of_its_oxygens_on_Hf": 0.73}, "Rb": {"effective_coordination_number": 6.67, "oxygen_bond_angstrom": 3.014, "share_of_its_oxygens_on_Si": 0.47, "share_of_its_oxygens_on_Hf": 0.53}}, "Si_O_Si_bridges": 45, "oxygens_on_one_Si": 7, "O_O_bonds": 0}, "structure_from_the_learned_potentials": {"cell_angstrom": [10.5, 10.5, 30.0], "elements": "O O O O Si O O Si O O O Si O O Si O O Si O O O O O O O O O O Si O Si O Si O O Si O Si O O O O Si O Si O O Si O O Si Si Si O O Si O O O O O Si Si O Si Si O Si Si Si O O O O O O O O O O Hf Hf Hf Hf Hf O Hf O O Hf Hf O O O O O O O O Hf O O O Hf Hf O Hf O O Hf Hf O Hf O O Hf O O O O O O Hf O O Hf Hf Hf O O Hf Hf Hf O Hf O O O O O O O O O Ba O Ba Ba Rb O Rb O Ba O O O Ba O Ba", "tags": "010000101011000010001100101101100111011101101010101010001111111000110110212121212221211122121222221122121221111222212111122112112111222211111221111111111111111", "positions_angstrom": [[1.927, 1.31, 7.798], [6.869, 9.301, 11.838], [3.949, 4.829, 6.026], [0.362, 1.265, 5.677], [1.901, 1.433, 6.165], [4.692, 8.739, 5.542], [8.967, 7.822, 12.843], [2.369, 4.428, 6.156], [5.059, 10.196, 16.184], [0.579, 6.617, 7.6], [1.531, 4.246, 11.745], [5.743, 4.798, 11.976], [9.398, 4.539, 7.378], [5.057, 4.369, 8.227], [8.849, 8.543, 6.222], [2.846, 0.21, 5.65], [4.572, 8.919, 14.01], [0.757, 1.27, 8.914], [10.086, 7.746, 5.501], [2.122, 8.178, 6.021], [0.403, 9.556, 12.237], [0.671, 6.737, 11.976], [7.41, 8.107, 5.589], [7.438, 3.297, 8.603], [5.116, 2.378, 9.842], [5.612, 6.641, 6.836], [2.618, 6.375, 10.34], [3.468, 8.586, 11.724], [5.364, 5.053, 6.796], [10.43, 0.514, 14.482], [1.739, 2.634, 11.414], [6.166, 9.104, 7.66], [8.04, 3.655, 7.126], [4.666, 0.528, 12.341], [0.214, 5.211, 9.745], [9.509, 9.251, 9.197], [9.86, 1.13, 8.11], [4.424, 8.816, 15.652], [3.209, 2.149, 11.252], [0.844, 2.378, 10.042], [2.357, 2.89, 5.603], [8.19, 10.105, 9.705], [10.225, 8.109, 11.951], [6.804, 4.389, 6.315], [0.887, 0.258, 13.262], [1.598, 4.3, 7.612], [4.784, 7.814, 9.63], [5.981, 8.136, 6.353], [6.757, 1.417, 11.378], [1.528, 5.65, 5.402], [4.912, 1.936, 11.454], [9.491, 1.085, 6.522], [5.967, 3.575, 9.269], [8.904, 10.156, 6.071], [3.611, 9.394, 7.848], [0.962, 7.053, 6.083], [4.752, 6.146, 11.766], [0.453, 10.117, 9.371], [9.781, 8.092, 10.32], [2.453, 10.374, 13.516], [6.352, 4.63, 10.434], [6.866, 10.42, 10.723], [3.887, 7.248, 10.898], [8.875, 8.168, 7.796], [4.966, 9.235, 8.739], [0.256, 5.11, 8.116], [5.138, 3.342, 12.351], [1.282, 5.672, 10.932], [3.306, 9.262, 6.249], [3.806, 9.75, 12.854], [5.508, 10.325, 9.763], [8.444, 2.309, 6.302], [2.575, 6.515, 24.536], [8.183, 4.928, 18.624], [2.571, 1.266, 24.539], [2.932, 5.3, 16.06], [6.073, 8.955, 24.595], [2.851, 8.61, 16.113], [4.32, 1.305, 22.585], [7.679, 10.208, 19.061], [9.574, 5.144, 23.065], [4.323, 2.559, 24.169], [0.824, 7.807, 24.166], [4.663, 5.698, 16.882], [7.822, 7.808, 24.166], [4.856, 0.027, 18.745], [9.082, 8.982, 18.15], [5.418, 4.527, 18.338], [7.822, 1.308, 22.584], [0.823, 2.557, 24.167], [0.775, 4.03, 20.058], [2.574, 8.956, 24.598], [1.283, 2.344, 19.141], [0.825, 4.029, 22.778], [0.819, 1.307, 22.583], [2.573, 3.707, 24.596], [9.572, 6.512, 24.537], [7.82, 6.558, 22.582], [0.415, 6.18, 15.799], [6.574, 0.5, 17.464], [6.071, 6.514, 24.536], [9.573, 3.703, 24.59], [9.611, 2.453, 20.4], [2.575, 10.394, 23.07], [0.542, 0.875, 20.287], [6.073, 1.266, 24.539], [6.073, 5.144, 23.066], [8.288, 7.63, 19.636], [0.341, 7.684, 17.958], [7.83, 1.34, 20.422], [4.445, 1.091, 20.429], [7.823, 9.281, 22.779], [6.073, 10.394, 23.069], [9.574, 8.952, 24.59], [6.074, 3.706, 24.593], [8.005, 5.869, 20.367], [4.321, 6.556, 22.58], [9.386, 10.481, 21.016], [6.122, 0.042, 21.041], [8.429, 7.374, 17.021], [6.078, 5.46, 20.876], [4.323, 4.029, 22.779], [4.323, 7.806, 24.167], [8.06, 9.93, 16.602], [6.19, 4.856, 15.896], [7.823, 2.559, 24.167], [7.233, 3.665, 17.131], [4.62, 4.096, 20.133], [4.323, 9.279, 22.78], [3.792, 2.52, 19.24], [1.927, 6.983, 16.954], [9.622, 5.87, 17.397], [9.575, 10.394, 23.067], [0.827, 9.28, 22.78], [2.573, 5.144, 23.066], [7.822, 4.03, 22.778], [5.836, 2.647, 20.808], [0.746, 5.12, 18.439], [2.547, 0.194, 20.817], [9.75, 5.18, 20.957], [6.852, 1.966, 16.078], [9.573, 1.262, 24.539], [0.822, 6.555, 22.582], [3.524, 6.805, 18.234], [7.392, 7.132, 10.753], [2.611, 4.653, 20.803], [5.638, 8.294, 19.916], [0.861, 3.982, 15.045], [8.797, 3.258, 11.232], [7.024, 5.28, 12.749], [1.63, 7.763, 20.389], [8.988, 4.281, 16.24], [7.817, 0.263, 14.195], [0.914, 1.793, 12.529], [5.273, 7.499, 16.083], [7.222, 2.147, 18.59], [7.502, 6.799, 14.732], [0.221, 10.239, 18.668], [2.596, 0.634, 17.487]]}, "structure_after_r2SCAN": {"cell_angstrom": [10.5, 10.5, 30.0], "elements": "O O O O Si O O Si O O O Si O O Si O O Si O O O O O O O O O O Si O Si O Si O O Si O Si O O O O Si O Si O O Si O O Si Si Si O O Si O O O O O Si Si O Si Si O Si Si Si O O O O O O O O O O Hf Hf Hf Hf Hf O Hf O O Hf Hf O O O O O O O O Hf O O O Hf Hf O Hf O O Hf Hf O Hf O O Hf O O O O O O Hf O O Hf Hf Hf O O Hf Hf Hf O Hf O O O O O O O O O Ba O Ba Ba Rb O Rb O Ba O O O Ba O Ba", "tags": "010000101011000010001100101101100111011101101010101010001111111000110110212121212221211122121222221122121221111222212111122112112111222211111221111111111111111", "positions_angstrom": [[1.927, 1.31, 7.798], [6.971, 9.322, 11.834], [3.949, 4.829, 6.026], [0.362, 1.265, 5.677], [1.901, 1.433, 6.165], [4.692, 8.739, 5.542], [9.017, 7.727, 12.901], [2.369, 4.428, 6.156], [5.169, 9.397, 16.278], [0.579, 6.617, 7.6], [1.616, 4.19, 11.663], [5.666, 4.746, 11.973], [9.398, 4.539, 7.378], [5.057, 4.369, 8.227], [8.849, 8.543, 6.222], [2.846, 0.21, 5.65], [4.641, 8.688, 13.886], [0.757, 1.27, 8.914], [10.086, 7.746, 5.501], [2.122, 8.178, 6.021], [0.403, 9.502, 12.277], [0.703, 6.696, 11.935], [7.41, 8.107, 5.589], [7.438, 3.297, 8.603], [5.102, 2.352, 9.809], [5.612, 6.641, 6.836], [2.601, 6.346, 10.244], [3.452, 8.55, 11.638], [5.364, 5.053, 6.796], [10.622, 0.421, 14.577], [1.768, 2.568, 11.421], [6.166, 9.104, 7.66], [8.04, 3.655, 7.126], [4.695, 0.438, 12.317], [0.202, 5.183, 9.736], [9.504, 9.236, 9.211], [9.86, 1.13, 8.11], [4.509, 8.172, 15.465], [3.206, 2.007, 11.2], [0.825, 2.334, 10.071], [2.357, 2.89, 5.603], [8.198, 10.123, 9.67], [10.247, 8.046, 11.965], [6.804, 4.389, 6.315], [0.987, 0.175, 13.281], [1.598, 4.3, 7.612], [4.787, 7.788, 9.583], [5.981, 8.136, 6.353], [6.736, 1.425, 11.339], [1.528, 5.65, 5.402], [4.913, 1.865, 11.429], [9.491, 1.085, 6.522], [5.969, 3.557, 9.276], [8.904, 10.156, 6.071], [3.611, 9.394, 7.848], [0.962, 7.053, 6.083], [4.697, 6.094, 11.704], [0.451, 10.097, 9.349], [9.748, 8.087, 10.352], [2.533, 10.248, 13.53], [6.349, 4.581, 10.464], [6.898, 10.426, 10.711], [3.865, 7.206, 10.829], [8.875, 8.168, 7.796], [4.966, 9.235, 8.739], [0.256, 5.11, 8.116], [5.062, 3.288, 12.326], [1.308, 5.614, 10.904], [3.306, 9.262, 6.249], [3.871, 9.633, 12.825], [5.518, 10.298, 9.776], [8.444, 2.309, 6.302], [2.809, 5.542, 24.613], [8.3, 4.156, 18.714], [2.805, 0.293, 24.616], [3.171, 4.531, 16.102], [6.307, 7.982, 24.671], [2.914, 7.913, 15.844], [4.554, 0.332, 22.661], [7.893, 9.373, 19.102], [9.808, 4.171, 23.141], [4.557, 1.586, 24.246], [1.058, 6.834, 24.243], [4.878, 5.029, 16.864], [8.056, 6.835, 24.243], [5.115, -0.892, 18.846], [9.271, 8.136, 18.279], [5.46, 3.779, 18.364], [8.056, 0.335, 22.661], [1.057, 1.584, 24.244], [0.97, 3.05, 20.172], [2.808, 7.983, 24.675], [1.491, 1.384, 19.209], [1.059, 3.056, 22.855], [1.053, 0.334, 22.659], [2.808, 2.734, 24.673], [9.806, 5.539, 24.613], [8.054, 5.585, 22.658], [0.58, 5.2, 15.864], [6.754, -0.326, 17.539], [6.305, 5.542, 24.613], [9.807, 2.73, 24.666], [9.851, 1.519, 20.511], [2.81, 9.421, 23.146], [0.766, -0.08, 20.392], [6.307, 0.293, 24.616], [6.307, 4.171, 23.142], [8.535, 6.803, 19.785], [0.601, 6.758, 17.974], [8.038, 0.448, 20.512], [4.695, 0.168, 20.534], [8.057, 8.308, 22.855], [6.307, 9.422, 23.146], [9.808, 7.979, 24.667], [6.308, 2.733, 24.67], [8.233, 5.026, 20.496], [4.555, 5.583, 22.656], [9.607, 9.537, 21.076], [6.365, -0.908, 21.118], [8.636, 6.537, 17.185], [6.312, 4.521, 20.94], [4.557, 3.056, 22.856], [4.557, 6.833, 24.243], [8.221, 9.092, 16.62], [6.521, 4.247, 16.015], [8.057, 1.586, 24.244], [7.383, 2.889, 17.249], [4.839, 3.178, 20.192], [4.557, 8.306, 22.857], [4.035, 1.583, 19.327], [2.108, 6.254, 16.763], [9.842, 5.001, 17.509], [9.809, 9.421, 23.144], [1.061, 8.307, 22.857], [2.808, 4.171, 23.143], [8.057, 3.058, 22.854], [6.079, 1.716, 20.888], [0.867, 4.043, 18.501], [2.789, -0.769, 20.862], [9.962, 4.244, 21.02], [6.94, 1.194, 16.173], [9.807, 0.289, 24.616], [1.056, 5.582, 22.659], [3.728, 6.276, 18.06], [7.364, 7.094, 10.896], [2.844, 3.721, 20.85], [5.791, 7.367, 20.03], [1.139, 2.727, 15.959], [8.801, 3.245, 11.784], [6.917, 5.236, 12.793], [1.84, 6.757, 20.414], [9.198, 3.318, 16.452], [8.036, -0.254, 14.306], [0.972, 1.7, 12.545], [5.305, 6.773, 15.688], [7.426, 1.308, 18.672], [7.787, 6.357, 14.905], [0.446, 9.303, 18.739], [2.862, -0.4, 17.695]]}, "run_times": ["melt and quench of 2 cells with the learned potential PET-MAD, 64 runs (159 atoms): 1,761 to 6,635 s each on 4 vCPUs (AMD EPYC, Intel Xeon).", "r²SCAN relaxation, 123 runs (159 atoms): 126 to 4,817 s each on 16 vCPUs (AMD EPYC, Intel Xeon).", "HSE06 single point, 4 runs (159 atoms): 655 to 1,001 s each on 16 vCPUs (Intel Xeon)."]}